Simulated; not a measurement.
{"formula": "CuBO2", "space_group": "I-42d", "property": "point defect", "of": {"defect": "Ni on Cu's site"}, "method": {"name": "DD-RSH-CAM supercell at one k-point, with the atoms held where r²SCAN left them after a search in PBEsol, and corrected for its size", "program": "VASP 6.6.1, with our DFT code for the band gap and the permittivities, and pydefect 0.10.1 for the correction", "known_error": "Only four levels of V to Ni in semiconductors were checked, which were 0.5 eV from measured ones on average and up to 1.2."}, "notes": ["Charges from +3 to −1 were calculated, in a supercell of 104 atoms whose images lie 9.7 Å apart. There, at one mean-value k-point, away from Γ, VASP relaxed 25 defect structures with PBEsol, and then, with r²SCAN, the best at each charge that the defect held. A relaxation stops, often at its first step in the second functional, once it is predicted to gain under 4 meV more in the first or 8 meV in the second, and that gain is counted. One that runs out of steps may have up to 50 meV left. The size correction (after Kumagai and Oba) uses a static permittivity of 9.9 to 11.2 by axis.", "Where Ni has a partly filled d or f shell, its levels are less sure, since its structures and spins come from semilocal functionals, and a hybrid too can misplace such a shell.", "Only the nearest neighbours are listed, so longer bonds may be left out.", "The remaining notes are on the crystal's structure and ground state.", "r²SCAN binds monovalent Cu in oxides too weakly against divalent Cu and the metal, by about 0.1 eV for each Cu atom in our test against measurement. So it makes Cu₂O unstable against CuO and Cu, though the real one is stable.", "r²SCAN puts Cu's and Ag's filled d levels too high, so such a compound's gap is typically 0.8 to 1.5 eV too narrow, and can close."], "caution": "Some of these results are doubtful; see the notes after them.", "structure": {"cell": {"a": 4.326, "c": 6.856}, "sites": [["Cu", "4a", 0, 0, 0], ["B", "4b", 0, 0, 0.5], ["O", "8d", 0.3694, 0.25, 0.125]], "relaxed_in": "r²SCAN", "starting_structure": "a guess, made by putting other elements into a known structure and scaling its cell"}, "values": {"host_band_gap_eV": 4.77, "stable_charges": [1, 0], "transition_levels": [{"charges": "+1/0", "above_valence_band_eV": 3.25, "below_conduction_band_eV": 1.51}]}, "ground_state": {"method": "r²SCAN", "program": "our DFT code", "energy_above_hull_meV_per_atom": 232, "magnetic_order": "none"}, "notes_on_the_results": {"notes": ["VASP then ran DD-RSH-CAM on three of the defect's structures and on the perfect cell, with the atoms held. Those are the states that were stable in r²SCAN or might become so, with any other spin that lay lowest in PBEsol but that neither of the two could hold, and the hybrid hasn't tested any other charge. The valence-band top is the perfect cell's highest level, moved by r²SCAN's step from its k-point to the true top, and the gap of 4.8 eV is DD-RSH-CAM's by our DFT code. DD-RSH-CAM's share of exact exchange falls from 100% at short range to 23% at long range, which is the inverse of the crystal's electronic permittivity, and is half way between at 0.3 Å. In our tests DD-RSH-CAM gives Cu₂O its measured gap, but makes those of CuCl, CuBr and CuI 0.5 to 0.8 eV too wide.", "As the Fermi level rises through the gap, the defect's charge goes from +1 to 0. (+1/0) lies 3.25 eV above the valence-band top and 1.51 eV below the conduction-band bottom. No negative state was found to be stable in the gap.", "Counting from the valence-band top, the study from r²SCAN's energies, in HSE06's gap of 2.9 eV, has (+1/0) at 1.55 eV. That puts (+1/0) 1.35 eV below HSE06's conduction-band bottom.", "At a charge of +1, with two unpaired electrons and 92% of the atoms' spin on one Ni, it has 4 O at 2.00 to 2.11 Å, where Cu had 4 O at 2.11 Å. At a charge of 0, with one unpaired electron and 96% of the atoms' spin on one Ni, it has 4 O at 2.07 Å, where Cu had 4 O at 2.11 Å.", "At a charge of +1, DD-RSH-CAM leaves a force of 0.8 eV/Å, net of any in the perfect cell, on an atom, so that state might gain up to some tenths of an eV by relaxing."]}, "run_times": {"this_property": ["Our DFT code, r²SCAN DFPT permittivity and Born charges with their ground state (8 atoms, 7×7×7 k-mesh, further k-points of its own for the field's response): 13 s on 16 vCPUs (AMD EPYC).", "Our DFT code, RPA@r²SCAN dielectric matrix at one q-point with its ground state (8 atoms, 2×2×2 k-mesh, 576 empty bands, 150 eV screening cutoff): 11 s on 4 vCPUs (Intel Xeon).", "Our DFT code, DD-RSH-CAM single point (8 atoms, 245 k-points): 19 min on 16 vCPUs (AMD EPYC).", "Our DFT code, DD-RSH-CAM's screened stand-in single point with band energies (8 atoms, 245 k-points, bands at 1 k-point): 16 min on 16 vCPUs (AMD EPYC).", "Our DFT code, r²SCAN single point (8 atoms, 128 k-points): 5 s on 4 vCPUs (AMD EPYC).", "Our DFT code, HSE06 single point with band energies (8 atoms, 245 k-points, bands at 1 k-point): 13 min on 16 vCPUs (AMD EPYC).", "Our DFT code, r²SCAN single point with band energies (8 atoms, 7×7×7 k-mesh, bands at 4 k-points): 8 s on 4 vCPUs (AMD EPYC).", "Our DFT code, r²SCAN DFPT Γ-point phonons, permittivity and Born charges with their ground state (8 atoms, 7×7×7 k-mesh, further k-points of its own for the field's response): 22 s on 16 vCPUs (AMD EPYC).", "pydefect, finite-size charge corrections, 27 runs: 2 to 4 s each on 4 vCPUs, summing to 74 s.", "Its runs, timed or not, include those on the perfect crystal, and the semilocal search for the defect's structures."]}}